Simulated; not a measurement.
{"subject": "Diffusion of one Ru adatom on Ru(0001) with Co in a quarter of its top layer", "series": ["Adatoms on Ru(0001) with Co in a quarter of its top layer, in which the adatom changes", "Ru adatoms on Ru(0001), with a solute in a quarter of its top layer, in which the solute changes"], "substrate": "The cell has Co₄Ru₆₀ and one adatom, in 10.76 × 10.76 Å at 60°, and is 21.9 Å high. It was cut from the hcp crystal (a = 2.691 Å in PBEsol, and r²SCAN+rVV10's c/a of 1.577), with close-packed rows along x, and its lowest 32 atoms are held. The added element's arrangement is a chosen model, p(2×2), and wasn't compared with others, such as mixed, clustered or misfitted ones. In PBEsol the slab's moments of over 0.3 μB are all parallel. The clean slab was relaxed in each semilocal method, also from one random shake, which found nothing lower by over 0.02 eV. No other reconstruction was tried, whatever the real face does.", "method": {"PBEsol": "Plane-wave PAW in the DFT code, with a cutoff of 420 eV (the middle of a smooth one), 3 × 3 k-points centred on Γ, Gaussian smearing of 0.15 eV extrapolated to zero, and a dipole correction. Spin is collinear, with a free moment. Each site and saddle is converged to 0.03 eV/Å on DFT's own forces, and each saddle's DFT curvature along its path is negative or nearly zero, unless a doubt says otherwise. Forces had an SCF tolerance of 1e-6 eV an atom, which is looser than the default. Each energy had the default, and the program's search for lower electronic states. In a magnetic slab that search keeps the order of the slab's moments.", "r²SCAN+rVV10": "Converged in the same way at its own lattice constant (+0.2%), with a cutoff of 510 eV. Its points began at PBEsol's, and it had no search of its own for other sites or paths.", "RPBE": "Converged in the same way at its own lattice constant (+1.6%), with a cutoff of 420 eV. Its points began at PBEsol's, and it had no search of its own for other sites or paths.", "search": "The learned potential PET-OMat-S v1.0.0 and then PET-OMAD-S v1.0.0, corrected to this case's 18 PBEsol points, proposed the structures. From 9 unlike places it found 4 sites and traced 3 paths between sites, and 5 exchanges with one surface atom, of which DFT followed the lowest if it came within about 0.6 eV of the hops. Every energy here is DFT's, but which sites a saddle joins, and the stability of each point in other directions, rest on that corrected potential. An exchange that DFT didn't follow can still end far below the adatom's lowest site.", "left_out": "The energies have no zero-point or thermal part, and no spin–orbit coupling. The cell is neutral, and the surface has no defects but those named."}, "known_errors": ["No measurement on a strained, capped, alloyed or partly covered metal was compared. Against 87 measured barriers on flat faces, mostly of metals, r²SCAN+rVV10's median error is 26% (0.08 eV), more often too high than too low, which misses our mark of 20%. Between cases that share an adatom or a substrate and differ by over 0.1 eV, it has the right order in 169 of 186 pairs, with a mean error of 47% of the mean difference. The measurements have errors too, and those of different laboratories sometimes differ severalfold. On the 67 that all three have, the median errors are 25% in r²SCAN+rVV10, 26% in PBEsol and 19% in RPBE.", "Against 26 measured adsorption energies of metal atoms, nearly all on metals, r²SCAN+rVV10's median error is 26% (0.53 eV; always guessing the measured median gives 15%), and it binds too strongly in 21. That misses our mark of 10%.", "A harder search from other starts, begun on another potential, was made for 24 random cases of this sort. It changed none of 31 barriers by over 0.03 eV, and 2 more had a value in only one of the searches. Rearranged structures are only met by chance, and it met one over 0.1 eV below the usual search's lowest in 1 of those cases. In one its lowest site was 1.6 eV (20%) higher.", "In 15 random cases on flat metals, two more layers with a finer k-mesh and more vacuum changed barriers by a mean of 0.01 eV (2% of their mean size) and at most 0.03 eV, and adsorption energies by a mean of 0.04 eV (1% or less of their mean size) and at most 0.14 eV. In 1 case the larger cell gave no barrier. In one more the two cells' lowest sites were unlike structures, 2.8 eV apart.", "In 11 random cases on flat metals, a wider cell changed barriers by a mean of 0.01 eV (3% of their mean size) and at most 0.07 eV, and adsorption energies by a mean of 0.04 eV (1% of their mean size) and at most 0.11 eV. In one more the two cells' lowest sites were unlike structures, 1.1 eV apart."], "meanings": "An adsorption energy is from the clean slab and the free atom, and is negative where the atom binds. A barrier for hopping is the highest saddle on the lowest route that was found from the adatom's lowest site to a copy of it, less that site's energy. A structure counts as rearranged, and not as a site, if an atom of the slab has left its place, or if the adatom lies over 2 Å below where it would touch the slab from above (by covalent radii).", "energies_eV": {"barrier for hopping, in the easiest direction": {"PBEsol": 0.646, "r²SCAN+rVV10": 0.561, "RPBE": 0.581}, "adsorption energy": {"PBEsol": -6.352, "r²SCAN+rVV10": -5.407, "RPBE": -4.903}}, "agreement_between_methods": ["The barrier for hopping spans 0.085 eV among these 3 methods, or 14% of their mean size.", "The adsorption energy spans 1.449 eV among these 3 methods, or 26% of their mean size.", "They agree on the sign of each energy that more than one of them gives."], "rates_per_second": {"about": "At 25, 100, 250 and 400 °C, for crossing one copy of that saddle from the site that its barrier counts from, by transition-state theory with no tunnelling or recrossing. Every method takes PBEsol's prefactors, which treat the adatom alone, on a held slab, as a quantum harmonic oscillator. The prefactors haven't been checked against measurements, and an error of 0.1 eV in a barrier changes a rate 49-fold at 25 °C and 5.6-fold at 400 °C.", "hopping, in the easiest direction": {"prefactor": "3.7e12, 3.7e12, 3.7e12, 3.6e12 (from vibrations of 3.8, 3.8 and 6.7 THz at the site, and 4.2 and 6.3 THz across the saddle)", "PBEsol": "4.4e1, 6.9e3, 2.2e6, 5.3e7", "r²SCAN+rVV10": "1.2e3, 9.7e4, 1.4e7, 2.3e8", "RPBE": "5.6e2, 5.2e4, 9.2e6, 1.6e8", "fastest_over_slowest": "27, 14, 6.6, 4.3"}}, "routes_in_PBEsol": {"barrier for hopping, in the easiest direction": "Routes of this height span the whole plane. On the corrected potential one of them has 4 moves, of 1.7, 1.4, 1.4 and 1.7 Å, and advances by (-5.4, 0.0) Å."}, "sites_and_saddles_in_PBEsol": {"lowest site": {"place": "an hcp hollow (above an atom of the second layer)", "nearest_neighbours_A": "3 Ru at 2.35", "height_over_the_clean_slab's_outermost_atom_A": 1.67, "most_displaced_atom_of_the_slab": "Ru, by 0.16 Å", "adatom's_Bader_charge_e": -0.05, "adatom's_Hirshfeld_moment_muB_along_the_top_layer's": 0.02, "change_in_the_work_function_eV": -0.39, "atoms_around_the_adatom_A": "Ru 0.00 0.00 0.00; Ru 0.00 1.71 -1.60; Ru 1.48 -0.86 -1.60; Ru -1.48 -0.86 -1.60; Co 0.00 -3.13 -1.71; Co -2.71 1.57 -1.71; Co 2.71 1.57 -1.71; Ru 0.00 0.00 -3.71"}, "saddle of the hop": {"energy_over_the_lowest_site_eV": 0.646, "place": "0.2 Å from a bridge", "nearest_neighbours_A": "2 Ru at 2.28", "height_over_the_clean_slab's_outermost_atom_A": 1.71, "most_displaced_atom_of_the_slab": "Ru, by 0.20 Å", "adatom's_Bader_charge_e": -0.07, "adatom's_Hirshfeld_moment_muB_along_the_top_layer's": 0.62, "change_in_the_work_function_eV": -0.36, "adatom's_rough_share_of_the_motion_along_the_path": 0.86, "atoms_around_the_adatom_A": "Ru 0.00 0.00 0.00; Ru -0.59 -1.45 -1.65; Ru 0.96 1.23 -1.65; Co -1.84 1.06 -1.66; Ru 2.22 -1.28 -1.66; Ru -3.19 -1.29 -1.70; Ru -0.48 3.41 -1.70; Ru 0.86 -0.50 -3.76; Co 3.57 1.07 -1.76; Co 0.86 -3.62 -1.76; Ru -1.81 -0.50 -3.73; Ru -0.47 1.82 -3.73"}, "other site 1": {"energy_over_the_lowest_site_eV": 0.112, "place": "an hcp hollow (above an atom of the second layer)", "nearest_neighbours_A": "1 Co at 2.28, 2 Ru at 2.33", "height_over_the_clean_slab's_outermost_atom_A": 1.54, "most_displaced_atom_of_the_slab": "Co, by 0.24 Å", "adatom's_Bader_charge_e": -0.06, "adatom's_Hirshfeld_moment_muB_along_the_top_layer's": -0.25, "change_in_the_work_function_eV": -0.33, "atoms_around_the_adatom_A": "Ru 0.00 0.00 0.00; Co 1.44 -0.83 -1.56; Ru -1.62 -0.79 -1.47; Ru -0.13 1.80 -1.47; Ru -0.07 -3.03 -1.53; Ru 2.59 1.58 -1.53; Ru -0.10 0.06 -3.55; Ru -2.82 1.63 -1.53"}}, "clean_surface": {"work_function_eV": {"PBEsol": 5.07, "r²SCAN+rVV10": 4.99, "RPBE": 4.72}, "top_layer's_d_band_centre_from_the_Fermi_level_eV": {"PBEsol": {"Co": -1.23, "Ru": -1.48}}, "largest_Hirshfeld_moment_of_an_atom_muB": {"PBEsol": 1.03, "r²SCAN+rVV10": 1.84, "RPBE": 1.43}}, "free_atom": {"moment_muB": {"PBEsol": 4.0, "r²SCAN+rVV10": 4.0, "RPBE": 4.0}}, "run_times": ["r²SCAN+rVV10 relaxation of a bulk metal in the DFT code (2 atoms): 12 s on 8 vCPUs (AMD EPYC).", "r²SCAN+rVV10 relaxation of a clean slab (64 atoms): 641 s on 16 vCPUs (AMD EPYC).", "PBEsol relaxation of a bulk metal in the DFT code (2 atoms): 8 s on 8 vCPUs (AMD EPYC).", "PBEsol relaxation of a clean slab, 2 runs (64 atoms): 39 to 568 s each on 16 vCPUs (AMD EPYC).", "search for sites and paths on the learned potential PET-OMat-S v1.0.0 (65 atoms): 114 s on 8 vCPUs (Intel Xeon).", "PBEsol single points that steer the search in the DFT code, 4 runs (65 atoms): 148 to 390 s each on 16 vCPUs (AMD EPYC).", "search for sites and paths on the learned potential PET-OMAD-S v1.0.0, corrected to the DFT points so far, 3 runs (65 atoms): 60 to 215 s each on 8 vCPUs (AMD EPYC, Intel Xeon).", "PBEsol points that settle a minimum, and its search for lower states, in the DFT code, 2 runs (65 atoms): 804 to 985 s each on 16 vCPUs (AMD EPYC).", "PBEsol points that settle a saddle, and its search for lower states, in the DFT code, 2 runs (65 atoms): 955 to 968 s each on 16 vCPUs (AMD EPYC).", "PBEsol single point of a clean slab, with the search for lower states, in the DFT code (64 atoms): 400 s on 16 vCPUs (AMD EPYC).", "PBEsol states of a free atom in the DFT code (1 atoms): 14 s on 8 vCPUs (AMD EPYC).", "PBEsol single points for the adatom's vibrations in the DFT code, 2 runs (65 atoms): 160 to 208 s each on 16 vCPUs (AMD EPYC).", "r²SCAN+rVV10 single point of a clean slab, with the search for lower states, in the DFT code (64 atoms): 580 s on 16 vCPUs (AMD EPYC).", "r²SCAN+rVV10 states of a free atom in the DFT code (1 atoms): 43 s on 8 vCPUs (AMD EPYC).", "r²SCAN+rVV10 points that settle a minimum, and its search for lower states, in the DFT code, 2 runs (65 atoms): 1,050 to 2,209 s each on 16 vCPUs (AMD EPYC).", "r²SCAN+rVV10 points that settle a saddle, and its search for lower states, in the DFT code, 2 runs (65 atoms): 1,034 to 1,235 s each on 16 vCPUs (AMD EPYC).", "RPBE relaxation of a bulk metal in the DFT code (2 atoms): 8 s on 8 vCPUs (AMD EPYC).", "RPBE relaxation of a clean slab, 2 runs (64 atoms): 37 to 558 s each on 16 vCPUs (AMD EPYC).", "RPBE single point of a clean slab, with the search for lower states, in the DFT code (64 atoms): 478 s on 16 vCPUs (AMD EPYC).", "RPBE states of a free atom in the DFT code (1 atoms): 16 s on 8 vCPUs (AMD EPYC).", "RPBE points that settle a minimum, and its search for lower states, in the DFT code, 2 runs (65 atoms): 1,075 to 1,310 s each on 16 vCPUs (AMD EPYC).", "RPBE points that settle a saddle, and its search for lower states, in the DFT code, 2 runs (65 atoms): 779 to 1,237 s each on 16 vCPUs (AMD EPYC)."]}